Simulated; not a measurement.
{"formula": "Ag2ZnSiSe4", "space_group": "I-4", "property": "surface energy and band edges", "of": {"face": "(0 0 1)", "terminations": ["Ag (out of AgZn), with 2 Se at 1.40 Å beneath it as cut", "Zn (out of AgZn), with 2 Se at 1.40 Å beneath it as cut"]}, "method": {"name": "r²SCAN on a slab", "program": "dft"}, "notes": ["The cut shares one plane's atoms unevenly between the two sides, and a face that ends in a whole plane can have very different values.", "The cut breaks 5.6 Ag–Se (2.64 Å) and 5.6 Zn–Se (2.45 Å) bonds per nm², for the two new faces together.", "The slab's two sides differ, so its energy and stress are their means, and any pair of numbers is in the order of the terminations.", "The slab is bare and stoichiometric. A learned potential (PET-OMat) chose its cut.", "The remaining notes are on the crystal's structure and ground state.", "r²SCAN puts Cu's and Ag's filled d levels too high, so such a compound's gap is typically 0.6 to 1.1 eV too narrow, and can close."], "caution": "Some of these results are doubtful; see the notes after them.", "structure": {"cell": {"a": 5.981, "c": 10.79}, "sites": [["Ag", "2a", 0, 0, 0], ["Ag", "2c", 0, 0.5, 0.25], ["Zn", "2b", 0, 0, 0.5], ["Si", "2d", 0, 0.5, 0.75], ["Se", "8g", 0.2096, 0.2645, 0.6295]], "relaxed_in": "r²SCAN", "starting_structure": "a calculated one, made by putting other elements into a structure from the Materials Project or the Crystallography Open Database and relaxing it with the learned potential PET-OMat", "slab": {"atoms": 32, "thickness_A": 21.6, "surface_cell": {"a": 5.98, "b": 5.98, "gamma": 90.0}}}, "values": {"mean_surface_energy_J_per_m2": null, "ionisation_energy_eV": null, "electron_affinity_eV": null}, "ground_state": {"method": "r²SCAN", "program": "dft", "energy_above_hull_meV_per_atom": 6, "magnetic_order": "none"}, "notes_on_the_results": {"notes": ["As cut, the slab has an electric field inside, from a polar cut or from charge that passes between its sides, and it wasn't relaxed. Another termination of this face needn't have one. Such a field tilts a slab's levels, and makes its energy depend on its thickness. So its figures are unreliable, and none is given as a value."], "on_the_method": {"known_error": "None applies, since it gives no value."}}, "run_times": {"this_property": ["The learned potential PET-OMat, first guess at the structure, which DFT may not use (8 atoms): 14 s on 4 vCPUs (AMD EPYC).", "The learned potential PET-OMat, screening and relaxations of candidate slabs, 5 runs (at most 128 atoms): from 61 s (1 face) to 5.6 min (14 faces) on 16 vCPUs, summing to 10 min.", "r²SCAN single point, 27 runs: from 24 s (48 atoms, 4 k-points, cell with vacuum) to 8.4 min (96 atoms, 28 k-points, cell with vacuum) on 16 vCPUs (AMD EPYC), summing to 48 min.", "r²SCAN single point, 9 runs: from 11 s (8 atoms, 54 k-points) to 34 s (16 atoms, 48 k-points) on 4 vCPUs (AMD EPYC), summing to 3.0 min.", "r²SCAN relaxation in a fixed cell, 4 runs (cell with vacuum): from 41 s (32 atoms, 6 k-points, 7 steps) to 97 s (80 atoms, 4 k-points, 6 steps) on 16 vCPUs (AMD EPYC), summing to 4.9 min.", "r²SCAN single point with band energies, 2 runs (cell with vacuum): 1.9 min (48 atoms, 9 k-points, bands at 20 k-points) and 3.2 min (80 atoms, 6 k-points, bands at 14 k-points) on 16 vCPUs (AMD EPYC).", "r²SCAN single point with band energies, 2 runs (8 atoms, bands at 1 k-point): 7 s (32 k-points) and 10 s (75 k-points) on 4 vCPUs (AMD EPYC).", "HSE06 single point with band energies (8 atoms, 75 k-points, bands at 2 k-points): 37 s on 16 vCPUs (AMD EPYC).", "HSE06 single point (48 atoms, 4 k-points, cell with vacuum): 64 min on 16 vCPUs (AMD EPYC).", "Together these used 36 vCPU-hours.", "These runs were for 9 cuts of its faces together."]}}